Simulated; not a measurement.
{"formula": "Pa(SO4)3", "space_group": "P6_3/m", "property": "relaxed structure and formation energy", "method": {"name": "r²SCAN", "program": "dft", "known_error": "On compounds of Pa to Cm in our tests, with or without rVV10, it missed over 50 measured formation enthalpies by 0.07 to 0.08 eV per atom and 147 volumes by 2.2% on average. Its competing phases and elements may have used any of our builds. Put on one zero, their energies agreed within 0.13 meV per atom in nine of ten, but about one magnetic run in fifty ended in another state."}, "notes": ["The values with spin–orbit coupling rest on a further run, with no atom moved and the spins started along c. All the others leave it out. With Pa to Cm we haven't tested the coupling's effect on the formation energy against measurement, and it can differ much between functionals and between programs.", "The hull is built from a list of measured and predicted phases of these elements, in the same method. Most of those were relaxed by a learned potential and then loosely by DFT, which in a few left the potential's cell as it was.", "In our tests the cohesive energies of Th to Cm missed by up to 1 eV per atom.", "The states at the Fermi level are averaged over about 0.1 eV.", "A label such as O1 counts that element's sites, in the structure's order.", "Our list of phases has no other structure of this formula, so none was compared.", "Few compounds of Pa have been made, so a missing competing phase is likelier than usual.", "Protactinium has no stable isotope, so this crystal is radioactive.", "Without a U, r²SCAN can turn an insulating oxide or halide with moments into a metal.", "r²SCAN can give a metal moments that are too large, or that the real one lacks, and can choose the wrong order."], "caution": "Some of these results are doubtful; see the notes after them.", "structure": {"cell": {"a": 9.498, "c": 5.497}, "sites": [["Pa", "2c", "1/3", "2/3", 0.25], ["S", "6h", 0.393, 0.095, 0.25], ["O", "6h", 0.083, 0.3935, 0.25], ["O", "6h", 0.2807, 0.1541, 0.25], ["O", "12i", 0.1548, 0.6507, 0.5331]], "relaxed_in": "r²SCAN", "before_relaxation": {"source": "a calculated one from the Alexandria database", "space_group": "P6_3/m", "cell": {"a": 9.725, "c": 5.513}, "sites": [["Pa", "2c", "1/3", "2/3", 0.25], ["S", "6h", 0.3927, 0.0953, 0.25], ["O", "6h", 0.0777, 0.4034, 0.25], ["O", "6h", 0.2734, 0.1416, 0.25], ["O", "12i", 0.162, 0.6605, 0.5318]]}}, "values": {"formation_energy_eV_per_atom": -1.774, "energy_above_hull_meV_per_atom": 0, "cohesive_energy_eV_per_atom": 4.86, "band_gap_eV": 0.0, "states_at_fermi_level_per_eV_per_atom": 0.48, "unenhanced_sommerfeld_coefficient_mJ_per_K2_per_mol_of_atoms": 1.13, "density_g_per_cm3": 4.02, "volume_Å3_per_atom": 13.42, "magnetic_order": "ferromagnetic", "kind_of_order_is_decided_in_this_method": false, "net_moment_μB_per_formula_unit": 1.0, "formation_energy_with_spin_orbit_eV_per_atom": -1.78, "band_gap_with_spin_orbit_eV": 0.0, "states_at_fermi_level_with_spin_orbit_per_eV_per_atom": 0.48, "dimensions_of_bonding": 3, "is_polar": false, "nearest_neighbours_Å": {"S–O": 1.43, "Pa–O": 2.25}, "neighbours": {"Pa": "9 O (6 at 2.25 and 3 at 2.49 Å) [PaO₉ tricapped trigonal prism]", "S": "4 O (1 at 1.43, 1 at 1.46 and 2 at 1.50 Å)", "O1": "1 S at 1.46 Å and 1 Pa at 2.49 Å", "O2": "1 S at 1.43 Å", "O3": "1 S at 1.50 Å and 1 Pa at 2.25 Å"}, "lowest_mixture_of_other_formulas": [{"formula": "Pa2O2(SO4)3", "space_group": "Pna2_1", "share_of_atoms": 0.594, "formation_energy_eV_per_atom": -2.216, "structure_is_by_analogy": true}, {"formula": "SO3", "space_group": "P2_1/c", "share_of_atoms": 0.375, "formation_energy_eV_per_atom": -1.117, "structure_is_from": "the Materials Project"}, {"formula": "O2", "space_group": "C2/m", "share_of_atoms": 0.031, "formation_energy_eV_per_atom": -0.028, "structure_is_from": "the Materials Project"}], "energy_above_that_mixture_meV_per_atom": -39}, "notes_on_the_results": {"notes": ["DFT reaches this structure both by itself and after a learned potential has taken the relaxation's first steps. No distortion of lower symmetry was looked for, except any that an order of spins or orbitals brings, so the crystal may be unstable against one.", "Through its 9 O, Pa shares corners with 9 S. Through its 4 O, S shares corners with 3 Pa.", "The formation energy is relative to tetragonal Pa, orthorhombic S₈ and O₂ molecules.", "The relaxed crystal is itself among the listed phases, one from Alexandria.", "The magnetic order is undecided, since the lowest states are too close to rank with confidence.", "Any gap is under 0.05 eV. Its Fermi level lies about 0.1 eV below a gap of about 2.2 eV, with 2 holes between them for every 32 atoms."]}, "run_times": {"relaxation_and_ground_state": ["The learned potential PET-MAD, first guess at the structure, which DFT may not use (32 atoms): 21 s on 4 vCPUs (AMD EPYC).", "r²SCAN single point (32 atoms, 36 k-points, spin-polarised): 19 s on 4 vCPUs (AMD EPYC).", "r²SCAN single point, 13 runs: from 7 s (32 atoms, 96 k-points, light settings) to 92 s (32 atoms, 96 k-points, spin-polarised, light settings) on 16 vCPUs, summing to 7.4 min.", "r²SCAN relaxation, 3 runs (32 atoms): from 21 s (45 k-points, spin-polarised, 7 steps) to 44 s (112 k-points, spin-polarised, 7 steps) on 16 vCPUs, summing to 87 s.", "r²SCAN single point with band energies, 2 runs (32 atoms, 243 k-points, spin-polarised): 54 s (bands at 38 k-points) and 73 s (bands at 91 k-points) on 16 vCPUs (Intel Xeon).", "r²SCAN single point with density of states (32 atoms, 54 k-points, 432-point k-mesh for the density of states, spin-polarised): 41 s on 16 vCPUs (Intel Xeon).", "r²SCAN+SOC single point with density of states (32 atoms, 54 k-points, 432-point k-mesh for the density of states): 93 s on 16 vCPUs (Intel Xeon).", "Together these used 3.6 vCPU-hours."]}}